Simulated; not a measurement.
{"formula": "Mn2TiGe", "space_group": "Fm-3m", "property": "optical response and colour of a metal", "method": {"name": "r²SCAN", "program": "dft", "known_error": "In our tests on 21 metals, its reflectance near 633 nm missed the measured one by 4 percentage points in the median, but by 19 to 28 in copper, TiN and AuAl₂, and in an earlier test by 38 in VN."}, "notes": ["The spectrum is that of independent particles, without local fields or spin–orbit coupling. The free electrons' damping isn't calculated, but taken as 0.1 eV. The transitions between bands are smeared by 0.1 eV, and their lifetimes, which would smooth peaks and dips, are left out.", "A reflectance is a flat surface's at normal incidence, and the colour is that of its mirror reflection in daylight. They and ε are means over polarisations. The film is free-standing and has that mean ε, and the sunlight is AM1.5G. The sphere is far smaller than the wavelength, and a value for a range is a mean over photon energy.", "These are the figures of the magnetic order that is given, and can change much with that order. The plasma energy and colour can be far off if the moments are false.", "The lowest plasmon is taken as the first energy at which ε₁ rises through zero with an ε₂ under 2, or under 5 if that zero is sharp. The strongest peak of energy loss can lie far higher. Over 8 eV ε₁ often grazes zero, so the plasmon can be many eV wide, and another zero could have counted. Its energy hasn't been tested against measurement.", "The remaining notes are on the crystal's structure and ground state.", "r²SCAN can give a metal moments that are too large, or that the real one lacks, and can choose the wrong order.", "r²SCAN's large moments on Mn made several metals' volumes over 5% too large in our tests."], "values": {"unscreened_plasma_energy_of_free_electrons_eV": 4.16, "lowest_plasmon_eV": 18.71, "interband_onset_eV": null, "reflectance_percent": {"450 nm": 50, "550 nm": 48, "633 nm": 54, "650 nm": 55}, "permittivity_at_633_nm": {"ε1": 0.46, "ε2": 20}, "interband_ε2": {"0.5 eV": 17, "0.75 eV": 33, "1 eV": 37, "1.25 eV": 21, "1.5 eV": 19, "2 eV": 19, "3 eV": 12, "5 eV": 11}, "colour_CIELAB": {"L*": 76, "a*": 4, "b*": 1, "C*": 4}, "sunlight_absorbed_by_an_opaque_piece_percent": 47, "daylight_through_a_10_nm_film_percent": 26, "absorption_of_a_small_sphere_in_water_um2_per_um3": {"400 to 700 nm": 15, "700 to 1350 nm": 5.4}, "mean_interband_ε2_from_800_to_2500_nm": 27}, "structure": {"cell": {"a": 6.075}, "sites": [["Mn", "8c", 0.25, 0.25, 0.25], ["Ti", "4a", 0, 0, 0], ["Ge", "4b", 0.5, 0.5, 0.5]], "relaxed_in": "r²SCAN", "starting_structure": "a calculated one from the Alexandria database"}, "ground_state": {"method": "r²SCAN", "program": "dft", "energy_above_hull_meV_per_atom": 160, "magnetic_order": "ferrimagnetic"}, "notes_on_the_results": {"notes": ["The mean ε₁ first rises through zero at 0.63 eV, but with an ε₂ of 29 that is too damped to count as a plasmon. The lowest zero that is sharp, or has little loss, is the plasmon at 18.71 eV.", "Up to 8 eV, the mean ε₂ of the transitions between bands has local peaks of 41 at 0.9 eV, 26 at 1.8 eV and 14 at 4.2 eV. It is already over 1 at 0.3 eV, the lowest energy that is looked at, so no onset is given. A clear window, in which it stays under 1 just above the plasmon, is looked for only where the plasmon lies under 5 eV.", "The absorption of a small sphere of it in water has no strong, clear peak between 0.5 and 5 eV, but rises to 49 μm² per μm³ by 5 eV. The sphere's plasmon needs ε₁ near −3.5 and a small ε₂."]}, "run_times": {"this_property": ["r²SCAN single point with independent-particle optics (4 atoms, 16×16×16 k-mesh, 65 bands, k·p interpolation between the k-points, spin-polarised): 2.0 min on 4 vCPUs (Intel Xeon)."]}}